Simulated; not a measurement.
{"formula": "K6SbO5Br", "space_group": "F-43m", "property": "refractive index and optical absorption", "method": {"name": "r²SCAN+rVV10 by independent particles, moved to HSE06's gap, without excitons, local fields, phonons or spin–orbit coupling", "program": "dft", "known_error": "In our tests on 54 crystals with direct gaps over 1.2 eV, it missed the refractive index measured below the gap by 3% on average, while Abbe numbers were about a quarter too high, and absorption near the edge was often only half the measured."}, "notes": ["If p, d or f levels of Sb form a band edge, spin–orbit coupling mixes them, which can brighten a weak or forbidden transition, though not one that parity forbids.", "The onsets share the error of HSE06's gap. In our tests on 31 oxides and halides of Zn, Cd, Ga, In, Ge, Sn or Sb, HSE06's gap was nearly always narrower than the measured one, by 0.55 eV on average.", "The remaining notes are on the crystal's structure and ground state.", "The gap in r²SCAN+rVV10 is typically 20 to 30% too narrow, by our tests."], "caution": "Some of these results are doubtful; see the notes after them.", "values": {"refractive_index_at_long_wavelengths": 1.61, "electronic_permittivity": 2.59, "refractive_index_at_589_nm": 1.65, "abbe_number": null, "onset_of_direct_absorption_at_1_per_μm_eV": 2.59, "onset_above_band_gap_eV": 0.06, "onset_of_direct_absorption_at_10_per_μm_eV": 4.68, "direct_absorption_at_589_nm_per_μm": 0, "efficiency_of_an_ideal_solar_cell_0.5_μm_thick_by_direct_absorption_percent": 9.7}, "structure": {"cell": {"a": 10.864}, "sites": [["K", "24f", 0.2366, 0, 0], ["Sb", "4c", 0.25, 0.25, 0.25], ["O", "4a", 0, 0, 0], ["O", "16e", 0.3501, 0.3501, 0.3501], ["Br", "4d", 0.75, 0.75, 0.75]], "relaxed_in": "r²SCAN+rVV10", "starting_structure": "a calculated one, made by putting other elements into a structure from the Materials Project or the Crystallography Open Database and relaxing it with the learned potential PET-OMat"}, "ground_state": {"method": "r²SCAN+rVV10", "program": "dft", "energy_above_hull_meV_per_atom": 79, "magnetic_order": "none"}, "notes_on_the_results": {"notes": ["Every transition is moved up by 1.01 eV, which makes the least direct gap 2.55 eV, as in HSE06. The band gap in HSE06 is 2.53 eV, and without phonons nothing is absorbed between the two.", "The transition across r²SCAN+rVV10's least direct gap, at Γ, is weak: its Kane energy 2|p|²/m is 0.38 eV, as a mean over polarisations. That is summed over the 3 transitions within about 0.03 eV of the lowest. The first transition at that point whose mean Kane energy is 1 eV or more lies 2.43 eV higher.", "Up to 10 eV, the mean ε₂, smoothed by 0.1 eV, has 7 peaks, of which the lowest in energy and the most prominent are 0.32 at 3.6 eV, 2.4 at 6.1 eV, 2.4 at 8.2 eV and 3.0 at 9.4 eV.", "The index rises by 0.0868 from 656 to 486 nm, for an Abbe number of 7.6, which doesn't count, since the crystal absorbs at or near those wavelengths.", "Sunlight (AM1.5G) offers 5.9 mA/cm² above the band gap of 2.53 eV, of which a film 500 nm thick on a mirror, with no reflection at its front, absorbs 4.7. With only the radiative loss of a perfect absorber with that gap, a film's efficiency would be 9.7%."]}, "run_times": {"this_property": ["HSE06 single point with band energies (13 atoms, 3×3×3 k-mesh, bands at 3 k-points): 12 s on 16 vCPUs (AMD EPYC).", "r²SCAN+rVV10 single point with independent-particle optics (13 atoms, 4×4×4 k-mesh, 112 bands, k·p interpolation between the k-points): 33 s on 4 vCPUs (Intel Xeon).", "r²SCAN+rVV10 single point with independent-particle optics (13 atoms, 4×4×4 k-mesh, 1 k-point for the optics, 23 empty bands): 26 s on 4 vCPUs (Intel Xeon).", "Together these used 7.1 vCPU-minutes."]}}